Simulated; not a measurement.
{"formula": "BaZnP2O7", "space_group": "P-1", "property": "lattice thermal conductivity", "of": {"temperature_K": 300}, "method": {"name": "the phonons' Boltzmann equation with three-phonon, four-phonon and isotope scattering, and wave-like tunnelling between branches, on forces from r²SCAN", "program": "The DFT code, phono3py 4.13 and FourPhonon 1.3, with our own scripts for the force constants", "known_error": "In our test of r²SCAN near 300 K on 44 crystals that are bonded in three dimensions, it lay typically 13% above single crystals' measured values and 50% above polycrystals', and one in ten was off by a factor of 2."}, "notes": ["The conductivity is a mean over directions, for the perfect lattice as it is at 0 K, whether or not that survives to this temperature.", "The force constants were fitted to the forces in 142 randomly displaced supercells, with Born charges found by perturbation theory with r²SCAN.", "The strongest bonds set the cubic forces' share, which says little of a loosely held atom.", "The carriers' medians are weighted by the heat that each mode carries, and that of the free path needn't be the product of the other two. These medians follow whichever modes still carry the heat, so more scattering can raise them.", "Branches are counted from the lowest at each wavevector.", "The phonons' mesh has 315 wavevectors, and a listed mode's share of the heat is that of all its equivalent wavevectors together. The modes nearest Γ also stand for the longer waves that the mesh misses, so their shares, and those of the lowest frequencies, depend on the mesh. The four-phonon rates are sampled at random, so the lifetime and share of a mode that is scattered mostly that way can be far off.", "Tunnelling between branches is in the conductivity, and is left out of the shares of the heat and of the medians.", "The grains' walls are taken to scatter every phonon. The values by axis within one grain have the bulk crystal's tunnelling.", "Wavevectors q are in the reciprocal axes of the conventional cell.", "The remaining notes are on the crystal's structure and ground state.", "The gap in r²SCAN is typically 20 to 30% too narrow, by our tests."], "structure": {"cell": {"a": 5.311, "b": 7.357, "c": 7.595, "alpha": 102.57, "beta": 92.5, "gamma": 94.11}, "sites": [["Ba", "2i", 0.2018, 0.2765, 0.4317], ["Zn", "2i", 0.2007, 0.1119, 0.8946], ["P", "2i", 0.2972, 0.7689, 0.2855], ["P", "2i", 0.2949, 0.6887, 0.8998], ["O", "2i", 0.0677, 0.8857, 0.2974], ["O", "2i", 0.1112, 0.8447, 0.9061], ["O", "2i", 0.2153, 0.5218, 0.7534], ["O", "2i", 0.2702, 0.6275, 0.0901], ["O", "2i", 0.2951, 0.6521, 0.426], ["O", "2i", 0.4315, 0.2311, 0.1031], ["O", "2i", 0.4559, 0.1087, 0.7033]], "relaxed_in": "r²SCAN", "starting_structure": "a measured one from the Crystallography Open Database"}, "values": {"conductivity_W_per_m_K": 1.6, "conductivity_by_axis_W_per_m_K": {"a": 2.1, "b": 1.1, "c": 1.6}, "isotopically_pure_conductivity_W_per_m_K": 1.6, "conductivity_in_100_nm_grains_W_per_m_K": 1.3, "conductivity_by_axis_within_one_100_nm_grain_W_per_m_K": {"a": 1.8, "b": 0.87, "c": 1.4}, "frequency_below_which_heat_is_carried_in_100_nm_grains_cm-1": {"50%": 57, "90%": 232}, "percent_of_heat_by_the_lowest_three_branches_in_100_nm_grains": 61, "lattice_thermal_diffusivity_mm2_per_s": 0.75, "isochoric_heat_capacity_MJ_per_m3_K": 2.13, "heat_carriers": {"median_free_path_nm": 12, "median_speed_km_per_s": 2.4, "median_lifetime_ps": 4.5, "percent_of_heat_capacity_that_carries_half_the_heat": 0.77}, "frequency_below_which_heat_is_carried_cm-1": {"50%": 50, "90%": 188}, "percent_of_heat_by_frequency_cm-1": {"0 to 50": 47, "50 to 100": 32, "100 to 150": 7, "150 to 200": 4, "200 to 250": 2, "250 to 300": 1, "300 to 350": 1, "350 to 400": 0, "over 400": 5}, "percent_of_heat_by_branch": {"1": 20, "2": 27, "3": 21, "4": 4, "5": 3, "6": 2, "7 to 66": 23}, "modes_that_carry_the_most_heat": [{"branch": 3, "at": "q = (0, 0, 1/5)", "equivalent_wavevectors": 2, "frequency_cm-1": 50, "speed_km_per_s": 5.1, "lifetime_ps": 9.6, "percent_of_heat": 3.8}, {"branch": 2, "at": "q = (0, 1/7, 0)", "equivalent_wavevectors": 2, "frequency_cm-1": 18, "speed_km_per_s": 2.9, "lifetime_ps": 32, "percent_of_heat": 2.7}, {"branch": 3, "at": "q = (1/9, −1/7, 0)", "equivalent_wavevectors": 2, "frequency_cm-1": 47, "speed_km_per_s": 5.0, "lifetime_ps": 10, "percent_of_heat": 2.7}, {"branch": 2, "at": "q = (0, 0, 1/5)", "equivalent_wavevectors": 2, "frequency_cm-1": 26, "speed_km_per_s": 2.9, "lifetime_ps": 20, "percent_of_heat": 2.6}, {"branch": 2, "at": "q = (1/9, 0, 0)", "equivalent_wavevectors": 2, "frequency_cm-1": 18, "speed_km_per_s": 2.7, "lifetime_ps": 30, "percent_of_heat": 2.4}, {"branch": 1, "at": "q = (0, 1/7, 0)", "equivalent_wavevectors": 2, "frequency_cm-1": 15, "speed_km_per_s": 2.2, "lifetime_ps": 45, "percent_of_heat": 2.4}, {"branch": 3, "at": "q = (0, 1/7, 0)", "equivalent_wavevectors": 2, "frequency_cm-1": 28, "speed_km_per_s": 4.1, "lifetime_ps": 13, "percent_of_heat": 2.2}, {"branch": 3, "at": "q = (1/9, 0, 0)", "equivalent_wavevectors": 2, "frequency_cm-1": 42, "speed_km_per_s": 5.4, "lifetime_ps": 6.5, "percent_of_heat": 2.2}], "heat_capacity_weighted_anharmonic_linewidth_percent_of_frequency": 3.0, "cubic_forces_at_classical_thermal_displacements_percent_of_harmonic": 13, "four_phonon_percent_of_heat_carrying_phonons_scattering": 15, "tunnelling_percent_of_conductivity": 16}, "ground_state": {"method": "r²SCAN", "program": "dft", "energy_above_hull_meV_per_atom": 0, "magnetic_order": "none"}, "notes_on_the_results": {"notes": ["The conductivity would be 17% higher without four-phonon scattering, and 1% lower in the relaxation-time approximation.", "Our own correction for the longest sound waves, which phono3py's mesh samples poorly, gives 14% of the conductivity.", "Tunnelling isn't calculated again for the mean values without four-phonon scattering, with one isotope of each element and in grains, but is held at 0.25 W/(m K).", "By the fitted force constants, the lowest optical mode at Γ is 56 cm⁻¹, moving the atoms mostly along a, with 43% of its kinetic energy on Ba, 25% on Zn and 23% on O; and the lowest mode of the waves that double the cell, at q = (0, 1/2, 0), is 36 cm⁻¹, moving the atoms mostly along a, with 48% of its kinetic energy on Ba, 24% on O, 16% on Zn and 12% on P. Under 40 cm⁻¹ the fit can be off by tens of cm⁻¹, and can hide a weak instability.", "A separate calculation of its harmonic spectrum, by frozen waves, found no imaginary mode at its own wavevectors."]}, "run_times": {"this_property": ["Drawing of randomly displaced supercells: 9 s on 4 vCPUs (Intel Xeon).", "r²SCAN single point, 126 runs: from 8 s (66 atoms, 6 k-points) to 34 s (110 atoms, 2×2×2 k-mesh) on 16 vCPUs (AMD EPYC), summing to 30 min.", "r²SCAN single point, 20 runs: from 15 s to 24 s (both of those: 66 atoms, 4 k-points) on 4 vCPUs (AMD EPYC), summing to 6.8 min.", "r²SCAN DFPT permittivity and Born charges with their ground state (22 atoms, 36 k-points, further k-points of its own for the field's response): 19 s on 16 vCPUs (AMD EPYC).", "phono3py and FourPhonon, phonon Boltzmann transport with three-phonon scattering and randomly sampled four-phonon processes, after a fit of force constants to given forces (22 atoms, 315 three-phonon q-points): 21 min on 16 vCPUs (AMD EPYC).", "Together these used 14 vCPU-hours."]}}